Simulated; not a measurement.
{"material": "amorphous SiO₂/largely crystalline HfO₂ with an oxide layer of 75% Ta and 25% Sn", "family": "dipole layers between amorphous silica and largely crystalline hafnia", "design": {"dopant": "Ta", "codopant": "Sn", "share": 25}, "added_cations_1e14_per_cm2": {"Sn": 1.81, "Ta": 5.44}, "method": "Learned potentials made this structure. NEP89 quenched the two films, and PET-MAD relaxed them, and then, with every mass set to 25 u, melted the middle of the stack at 5000 K, held it at 3200 K for 4.5 ps, cooled it to 1400 K in 9 ps and then to 100 K, and relaxed it. r²SCAN at 500 eV (PAW, Γ point, dipole correction) then relaxed it for up to 12 steps, towards 0.12 eV/Å. Atoms tagged 0 stayed where the potentials put them, and those tagged 2 moved as one body. The undoped stacks' and crystalline oxides' values were calculated beforehand in the DFT code, with the same PAW files. A threshold shift is the vacuum step of a blank, which is the same stack with a layer of HfO₂, less this stack's.", "check_against_measurements": "This method missed its check: for six elements, differences between mean shifts were 0.32 V off, where 0.25 was allowed and predicting no change gives 0.44. That supports a large change's direction, and not its size. The other quantities are unchecked. No measured shift was compared for Sn.", "limits": "There is no silicon channel, gate metal or fixed charge, and the layer was put at the interface by hand. The potentials have no explicit long-range electrostatics. PET-MAD's energies favour large dipoles more than r²SCAN's do, so it probably exaggerates differences between layers. The slab's free faces can set its gap. The melt's height is fixed by an assumed volume for each oxide, which the added thickness mostly repeats.", "note": "This is one small glass. Its step scatters from glass to glass by 0.6 to 1.2 V, depending on the layer, so only the mean of many is a prediction. A state's shares are as the DFT code divides it among the atoms, and another division would give other shares.", "zero_of_the_shifts": "The blank only adds HfO₂ to HfO₂, which should shift nothing, yet its vacuum step lies 0.26 ± 0.05 V from that of the stack with no layer, for an unknown cause. So the zero of these shifts is unsure by about that much, and those from the blank were mostly more negative than the measured ones. This layer's mean shift is negative from the blank and positive from the stack with no layer, so the calculation doesn't show which way it moves a threshold.", "threshold_shift_of_all_cells_V": {"mean": -0.155, "standard_error": 0.073, "cells": 118, "mean_from_the_stack_with_no_layer": 0.145}, "r2SCAN": {"vacuum_step_hafnia_less_silica_eV": -1.078, "slab_gap_eV": 3.781, "highest_filled_state_shares": {"O": 0.95, "Si": 0.0, "Hf": 0.02, "Ta": 0.02, "Sn": 0.0}, "lowest_empty_state_shares": {"O": 0.49, "Si": 0.0, "Hf": 0.13, "Ta": 0.17, "Sn": 0.21}, "threshold_shift_V": -0.507, "largest_force_left_eV_per_angstrom": 0.113, "dopants": {"Sn": {"effective_coordination_number": 5.04, "oxygen_bond_angstrom": 2.044, "share_of_its_oxygens_on_Si": 0.11, "share_of_its_oxygens_on_Hf": 0.56}, "Ta": {"effective_coordination_number": 4.88, "oxygen_bond_angstrom": 1.936, "share_of_its_oxygens_on_Si": 0.13, "share_of_its_oxygens_on_Hf": 0.52}}, "Si_O_Si_bridges": 46, "oxygens_on_one_Si": 4, "O_O_bonds": 0}, "structure_from_the_learned_potentials": {"cell_angstrom": [10.5, 10.5, 30.0], "elements": "O O Si O O O O Si O O O Si O O O Si O Si Si O O O O O O O Si O Si Si O O O Si O O Si O Si O Si O O O O Si O O Si O Si O O O O Si O O Si O O Si Si O O Si Si O Si Si O O O Hf O Hf O Hf Hf Hf Hf Hf O O O O O Hf O O O O O O O Hf O Hf O Hf O Hf O O Hf O Hf O Hf O O O Hf O O O O Hf O O O O O Hf O Hf Hf O O O Hf O Hf O O O O Hf O Hf O O O O O O O O O Ta Ta Ta Ta O O O O Ta O O O Sn O Ta O Sn O O O O O", "tags": "011101100111100111110100110110010101000001100110000011000111101100001101111222121222221211121211222122211122121111222122121211211211111122222121111111111111111111111111111", "positions_angstrom": [[8.967, 6.445, 8.387], [6.56, 7.063, 17.565], [0.541, 3.445, 13.546], [4.904, 6.808, 9.967], [9.405, 0.626, 8.273], [8.49, 6.243, 12.61], [9.095, 4.878, 10.426], [9.169, 3.607, 6.518], [5.308, 5.463, 5.559], [4.329, 3.439, 12.029], [8.323, 8.863, 12.478], [7.617, 7.47, 12.01], [6.052, 1.146, 15.675], [7.286, 8.563, 8.15], [1.901, 3.538, 7.8], [1.476, 0.451, 13.468], [7.277, 0.088, 9.792], [2.091, 4.385, 9.183], [8.903, 10.43, 9.629], [2.893, 9.64, 10.0], [4.008, 9.13, 7.639], [3.714, 4.623, 9.236], [6.119, 5.39, 7.992], [0.86, 5.498, 9.06], [5.123, 10.348, 11.404], [6.045, 2.096, 13.265], [3.455, 10.267, 8.635], [7.071, 4.178, 11.976], [3.592, 9.762, 11.472], [6.698, 5.622, 6.44], [3.082, 10.198, 5.478], [9.584, 0.342, 11.025], [2.336, 0.606, 7.811], [9.267, 10.203, 12.502], [7.866, 4.524, 6.093], [0.905, 1.926, 13.164], [9.377, 0.523, 6.646], [7.292, 7.122, 6.084], [1.704, 3.716, 6.197], [3.676, 7.601, 5.344], [1.979, 0.696, 6.216], [0.185, 9.956, 13.269], [6.037, 7.196, 12.362], [3.804, 6.419, 7.524], [4.608, 0.813, 9.158], [2.987, 4.323, 11.964], [6.165, 2.231, 10.619], [8.884, 2.026, 6.194], [8.414, 7.812, 9.061], [9.402, 3.874, 8.103], [4.685, 5.792, 8.715], [0.396, 0.261, 6.068], [1.978, 3.862, 10.742], [8.933, 4.162, 19.398], [2.661, 4.949, 5.634], [9.754, 5.168, 9.008], [0.123, 4.007, 5.836], [2.021, 4.264, 13.315], [5.904, 3.042, 11.985], [2.03, 4.381, 19.203], [7.647, 7.395, 10.407], [7.172, 8.71, 6.516], [8.601, 4.76, 11.953], [3.731, 8.268, 12.015], [8.358, 9.813, 6.147], [4.127, 9.036, 6.023], [3.829, 6.07, 5.941], [2.122, 2.226, 5.64], [4.613, 6.997, 11.571], [5.836, 0.714, 10.222], [5.762, 9.239, 5.85], [9.5, 8.914, 9.425], [7.212, 4.517, 21.065], [7.288, 3.052, 19.05], [0.286, 4.518, 20.958], [3.77, 9.463, 23.122], [0.269, 5.582, 24.601], [2.017, 1.627, 24.225], [3.472, 8.57, 18.958], [7.266, 4.219, 23.131], [5.49, 5.605, 20.571], [2.018, 6.879, 24.229], [9.008, 5.629, 22.65], [7.27, 8.027, 24.656], [9.006, 0.379, 22.638], [0.268, 8.025, 24.652], [3.902, 1.727, 20.356], [0.268, 4.216, 23.127], [7.333, 1.75, 20.749], [1.698, 6.127, 15.845], [5.412, 9.33, 18.94], [5.521, 8.349, 22.841], [7.651, 3.44, 17.166], [2.017, 5.628, 22.646], [9.074, 9.694, 19.186], [0.195, 8.457, 19.529], [7.266, 2.774, 24.654], [7.268, 9.465, 23.122], [9.014, 3.103, 22.838], [8.94, 5.782, 20.561], [9.017, 8.349, 22.838], [0.267, 9.464, 23.123], [7.262, 0.332, 24.596], [1.956, 1.969, 18.622], [7.388, 8.384, 18.951], [7.236, 9.648, 20.893], [9.014, 1.628, 24.224], [5.516, 3.102, 22.84], [2.077, 0.698, 20.507], [5.519, 5.631, 22.648], [1.546, 7.115, 18.697], [10.3, 8.769, 17.223], [0.297, 3.318, 19.182], [3.752, 9.739, 20.912], [3.769, 0.329, 24.595], [2.019, 3.1, 22.835], [0.268, 2.772, 24.647], [9.042, 0.692, 20.59], [5.515, 0.38, 22.636], [3.768, 8.024, 24.652], [3.742, 4.52, 21.017], [2.018, 8.349, 22.837], [7.042, 6.936, 20.362], [5.52, 6.878, 24.234], [9.122, 6.281, 15.931], [3.709, 3.238, 18.904], [5.516, 1.625, 24.225], [3.577, 10.15, 17.243], [1.826, 9.717, 19.15], [0.26, 0.332, 24.594], [5.599, 0.407, 20.495], [2.209, 0.356, 14.912], [2.001, 5.856, 20.529], [9.171, 1.617, 18.616], [0.26, 7.013, 20.929], [0.249, 9.798, 21.078], [7.265, 5.582, 24.612], [9.017, 6.88, 24.234], [3.765, 2.772, 24.654], [3.768, 4.216, 23.128], [2.015, 0.377, 22.642], [0.596, 0.83, 16.919], [3.768, 5.582, 24.604], [3.826, 6.955, 20.166], [2.552, 2.92, 15.704], [3.588, 5.816, 11.973], [4.539, 5.844, 15.06], [9.83, 3.942, 12.602], [7.409, 9.863, 17.385], [2.994, 4.824, 15.686], [9.388, 0.067, 17.266], [5.248, 7.25, 16.263], [2.44, 1.225, 16.613], [8.732, 0.899, 15.751], [2.632, 0.14, 12.389], [7.933, 3.546, 14.569], [6.156, 1.26, 18.666], [5.503, 0.194, 17.142], [0.044, 4.596, 17.53], [9.15, 7.099, 18.925], [3.686, 4.667, 17.327], [9.048, 4.315, 16.088], [3.81, 7.466, 17.318], [7.447, 1.789, 14.52], [5.567, 4.146, 19.132], [0.185, 6.667, 17.073], [0.121, 3.647, 15.06], [8.403, 0.87, 13.187], [0.309, 1.8, 20.663], [4.199, 1.936, 17.372], [5.469, 8.997, 15.797]]}, "structure_after_r2SCAN": {"cell_angstrom": [10.5, 10.5, 30.0], "elements": "O O Si O O O O Si O O O Si O O O Si O Si Si O O O O O O O Si O Si Si O O O Si O O Si O Si O Si O O O O Si O O Si O Si O O O O Si O O Si O O Si Si O O Si Si O Si Si O O O Hf O Hf O Hf Hf Hf Hf Hf O O O O O Hf O O O O O O O Hf O Hf O Hf O Hf O O Hf O Hf O Hf O O O Hf O O O O Hf O O O O O Hf O Hf Hf O O O Hf O Hf O O O O Hf O Hf O O O O O O O O O Ta Ta Ta Ta O O O O Ta O O O Sn O Ta O Sn O O O O O", "tags": "011101100111100111110100110110010101000001100110000011000111101100001101111222121222221211121211222122211122121111222122121211211211111122222121111111111111111111111111111", "positions_angstrom": [[8.967, 6.445, 8.387], [6.324, 6.777, 17.729], [0.573, 3.408, 13.603], [4.886, 6.807, 9.964], [9.405, 0.626, 8.273], [8.491, 6.166, 12.607], [9.13, 4.826, 10.44], [9.169, 3.607, 6.518], [5.308, 5.463, 5.559], [4.383, 3.395, 12.051], [8.3, 8.752, 12.449], [7.6, 7.369, 11.985], [5.864, 0.838, 15.838], [7.286, 8.563, 8.15], [1.901, 3.538, 7.8], [1.4, 0.323, 13.586], [7.231, 0.05, 9.758], [2.094, 4.378, 9.188], [8.863, 10.441, 9.634], [2.859, 9.679, 10.015], [4.008, 9.13, 7.639], [3.717, 4.618, 9.225], [6.119, 5.39, 7.992], [0.86, 5.498, 9.06], [5.066, 10.309, 11.419], [6.017, 2.098, 13.473], [3.455, 10.267, 8.635], [7.144, 4.058, 12.087], [3.529, 9.741, 11.505], [6.698, 5.622, 6.44], [3.082, 10.198, 5.478], [9.452, 0.355, 11.083], [2.336, 0.606, 7.811], [9.178, 10.116, 12.527], [7.866, 4.524, 6.093], [0.808, 1.828, 13.431], [9.377, 0.523, 6.646], [7.292, 7.122, 6.084], [1.704, 3.716, 6.197], [3.676, 7.601, 5.344], [1.979, 0.696, 6.216], [0.11, 9.868, 13.253], [6.019, 7.117, 12.348], [3.804, 6.419, 7.524], [4.608, 0.813, 9.158], [3.034, 4.257, 11.978], [6.209, 2.127, 10.77], [8.884, 2.026, 6.194], [8.414, 7.812, 9.061], [9.402, 3.874, 8.103], [4.685, 5.792, 8.715], [0.396, 0.261, 6.068], [2.015, 3.831, 10.743], [8.665, 3.923, 19.583], [2.661, 4.949, 5.634], [9.754, 5.168, 9.008], [0.123, 4.007, 5.836], [2.075, 4.108, 13.321], [5.944, 2.956, 12.122], [1.784, 4.052, 19.592], [7.643, 7.324, 10.383], [7.172, 8.71, 6.516], [8.647, 4.678, 11.97], [3.686, 8.226, 11.996], [8.358, 9.813, 6.147], [4.127, 9.036, 6.023], [3.829, 6.07, 5.941], [2.122, 2.226, 5.64], [4.586, 6.963, 11.568], [5.809, 0.669, 10.249], [5.762, 9.239, 5.85], [9.478, 8.925, 9.458], [6.959, 4.339, 21.358], [7.045, 2.784, 19.145], [-0.036, 4.296, 21.228], [3.498, 9.289, 23.414], [-0.003, 5.408, 24.894], [1.745, 1.453, 24.518], [3.256, 8.351, 19.283], [6.994, 4.045, 23.424], [5.223, 5.35, 20.855], [1.746, 6.705, 24.522], [8.736, 5.456, 22.942], [6.998, 7.853, 24.949], [8.734, 0.205, 22.931], [-0.004, 7.851, 24.945], [3.654, 1.506, 20.575], [-0.004, 4.042, 23.42], [7.078, 1.58, 20.931], [1.437, 6.132, 16.204], [5.189, 9.089, 19.234], [5.249, 8.175, 23.133], [7.517, 3.095, 17.249], [1.745, 5.454, 22.939], [8.777, 9.396, 19.466], [-0.073, 8.204, 19.871], [6.994, 2.6, 24.947], [6.996, 9.291, 23.414], [8.742, 2.929, 23.13], [8.67, 5.508, 20.837], [8.745, 8.175, 23.13], [-0.005, 9.29, 23.416], [6.99, 0.158, 24.888], [1.709, 1.68, 18.848], [7.109, 8.074, 19.119], [6.994, 9.498, 21.216], [8.742, 1.455, 24.516], [5.244, 2.929, 23.133], [1.836, 0.478, 20.772], [5.247, 5.457, 22.941], [1.252, 6.818, 19.028], [10.023, 8.507, 17.515], [0.044, 3.04, 19.475], [3.51, 9.545, 21.198], [3.497, 0.155, 24.887], [1.748, 2.926, 23.128], [-0.004, 2.598, 24.94], [8.738, 0.428, 20.863], [5.243, 0.206, 22.929], [3.496, 7.85, 24.945], [3.5, 4.326, 21.335], [1.746, 8.176, 23.13], [6.737, 6.724, 20.569], [5.248, 6.704, 24.527], [8.869, 5.967, 16.28], [3.457, 2.965, 19.048], [5.244, 1.451, 24.517], [3.327, 9.873, 17.538], [1.566, 9.435, 19.481], [-0.012, 0.158, 24.887], [5.365, 0.211, 20.752], [2.024, 0.074, 15.063], [1.752, 5.606, 20.824], [8.915, 1.317, 18.856], [-0.02, 6.787, 21.26], [-0.049, 9.581, 21.368], [6.993, 5.408, 24.904], [8.745, 6.706, 24.526], [3.493, 2.598, 24.947], [3.496, 4.042, 23.421], [1.743, 0.203, 22.934], [0.332, 0.537, 17.136], [3.496, 5.408, 24.896], [3.552, 6.73, 20.485], [2.188, 2.588, 15.944], [3.585, 5.765, 11.978], [4.042, 5.576, 15.343], [9.871, 3.865, 12.637], [7.139, 9.603, 17.612], [2.438, 4.598, 15.893], [9.134, -0.227, 17.529], [4.909, 6.935, 16.518], [2.172, 0.926, 16.805], [8.529, 0.486, 15.924], [2.582, 0.083, 12.495], [8.206, 3.134, 14.71], [5.893, 1.013, 18.863], [5.252, -0.074, 17.325], [-0.05, 4.216, 17.713], [8.918, 6.794, 19.18], [3.179, 4.357, 17.522], [9.028, 4.016, 16.281], [3.601, 7.145, 17.723], [7.341, 1.506, 14.734], [5.315, 3.896, 19.345], [-0.101, 6.453, 17.417], [0.309, 3.978, 15.087], [8.219, 0.625, 13.333], [0.048, 1.554, 20.921], [3.956, 1.664, 17.516], [5.129, 8.695, 16.083]]}, "run_times": ["melt and quench of 2 cells with the learned potential PET-MAD, 64 runs (171 atoms): 2,475 to 5,397 s each on 4 vCPUs (AMD EPYC, Intel Xeon).", "r²SCAN relaxation, 128 runs (171 atoms): 139 to 2,448 s each on 16 vCPUs (AMD EPYC, Intel Xeon).", "HSE06 single point, 4 runs (171 atoms): 484 to 1,053 s each on 16 vCPUs (AMD EPYC, Intel Xeon)."]}